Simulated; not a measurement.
{"series": "Atoms on a site of Sn, beside a vacancy on a site of Se, in monolayer SnSe₂", "what_changes": "what is put in", "about": "These values are gathered from the members' own records, and the series may have further members that aren't given here. A pair of members is compared in the methods that have both. The methods disagree on it if two put it in opposite orders, each by more than any stated margin, and it's otherwise too close to tell if one is within that margin. Signs are counted likewise. A percentage is null where the mean size is within the margin. Agreement between methods doesn't show that they're right.", "quantities": [{"quantity": "the neutral defect's formation energy, with every element from its own phase, in eV", "methods_and_checks": ["Plane-wave DFT, of single defects or pairs in free-standing monolayers, in cells of 72 to 252 sites at Γ, with no spin–orbit coupling. Each charge's lowest shape and spin was searched for, and charged cells are corrected to a lone defect. HSE06, r²SCAN+rVV10 and rev-vdW-DF2 are relaxed on their own lattices. The screened hybrid, whose exact exchange follows the sheet's screening, is a single point on HSE06's structure. X_Y is X on a site of Y, v a vacancy, ad an adatom and i an interstitial. The levels missed their lab check, by about 15% of the gap against 12 that were measured on substrates, and ordered those no better than chance. HSE06's type of doping was right in 24 of 26 cases. No formation energy was checked against a measurement."], "members": [{"member": "v_Sn–v_Se", "note": "The defect bends or strains the whole cell, so its energies depend on the cell's size, and a substrate would change them.", "HSE06": 3.29, "r²SCAN+rVV10": 3.63, "rev-vdW-DF2": 2.98}, {"member": "Al_Sn–v_Se", "note": "A carrier spreads over the cell, so this value depends on the cell's size. In r²SCAN+rVV10 it moves by +0.23 eV from Γ to the zone's boundary.", "HSE06": -0.09, "r²SCAN+rVV10": 0.11, "rev-vdW-DF2": -0.35}, {"member": "Si_Sn–v_Se", "note": "The defect overlaps its images, so this value depends on the cell's size. In r²SCAN+rVV10 it moves by +0.12 eV from Γ to the zone's boundary.", "HSE06": 1.39, "r²SCAN+rVV10": 1.68, "rev-vdW-DF2": 1.01}, {"member": "Zn_Sn–v_Se", "HSE06": 0.82, "r²SCAN+rVV10": 1.22, "rev-vdW-DF2": 0.95}, {"member": "Ga_Sn–v_Se", "note": "A carrier spreads over the cell, so this value depends on the cell's size. In r²SCAN+rVV10 it moves by +0.22 eV from Γ to the zone's boundary.", "HSE06": 0.85, "r²SCAN+rVV10": 1.06, "rev-vdW-DF2": 0.61}, {"member": "Ge_Sn–v_Se", "HSE06": 1.82, "r²SCAN+rVV10": 2.1, "rev-vdW-DF2": 1.39}, {"member": "In_Sn–v_Se", "note": "A carrier spreads over the cell, so this value depends on the cell's size. In r²SCAN+rVV10 it moves by +0.22 eV from Γ to the zone's boundary.", "HSE06": 0.82, "r²SCAN+rVV10": 0.91, "rev-vdW-DF2": 0.61}, {"member": "Sb_Sn–v_Se", "note": "A carrier spreads over the cell, so this value depends on the cell's size. In r²SCAN+rVV10 it moves by +0.25 eV from Γ to the zone's boundary.", "HSE06": 1.71, "r²SCAN+rVV10": 1.83, "rev-vdW-DF2": 1.16}, {"member": "Bi_Sn–v_Se", "note": "A carrier spreads over the cell, so this value depends on the cell's size. In r²SCAN+rVV10 it moves by +0.23 eV from Γ to the zone's boundary.", "HSE06": 1.56, "r²SCAN+rVV10": 1.65, "rev-vdW-DF2": 1.02}], "agreement": {"margin": 0.1, "all methods": {"on_each_member's_sign": {"agree": 8, "disagree": 1}, "on_each_pair's_order": {"agree": 30, "disagree": 0, "too_close_to_tell": 6}}, "r²SCAN+rVV10 against HSE06": {"on_each_member's_sign": {"agree": 8, "disagree": 0, "too_close_to_tell": 1}, "on_each_pair's_order": {"agree": 32, "disagree": 0, "too_close_to_tell": 4}, "mean_difference": 0.224, "mean_absolute_difference_as_percent_of_the_mean_size": 16.4, "mean_absolute_difference_in_changes_between_members_as_percent_of_their_mean_size": 12.7}, "rev-vdW-DF2 against HSE06": {"on_each_member's_sign": {"agree": 8, "disagree": 0, "too_close_to_tell": 1}, "on_each_pair's_order": {"agree": 30, "disagree": 0, "too_close_to_tell": 6}, "mean_difference": -0.31, "mean_absolute_difference_as_percent_of_the_mean_size": 24.7, "mean_absolute_difference_in_changes_between_members_as_percent_of_their_mean_size": 22.1}}}, {"quantity": "the (+1/0) level, in eV above the middle of each method's own gap", "methods_and_checks": ["Plane-wave DFT, of single defects or pairs in free-standing monolayers, in cells of 72 to 252 sites at Γ, with no spin–orbit coupling. Each charge's lowest shape and spin was searched for, and charged cells are corrected to a lone defect. HSE06, r²SCAN+rVV10 and rev-vdW-DF2 are relaxed on their own lattices. The screened hybrid, whose exact exchange follows the sheet's screening, is a single point on HSE06's structure. X_Y is X on a site of Y, v a vacancy, ad an adatom and i an interstitial. The levels missed their lab check, by about 15% of the gap against 12 that were measured on substrates, and ordered those no better than chance. HSE06's type of doping was right in 24 of 26 cases. No formation energy was checked against a measurement."], "members": [{"member": "v_Sn–v_Se", "note": "HSE06's gap is 1.52 eV. At the charge +1, r²SCAN+rVV10 has another shape or spin than HSE06, and rev-vdW-DF2 starts from that. In HSE06 the charge +1 is never the lowest (negative U).", "HSE06": -0.26, "screened hybrid": -0.38, "r²SCAN+rVV10": -0.37, "rev-vdW-DF2": -0.33}, {"member": "Al_Sn–v_Se", "note": "HSE06's gap is 1.52 eV. A carrier spreads over the cell, so this is a shallow, band-like level whose depth is mostly set by the cell's size, above all in the screened hybrid. In r²SCAN+rVV10 it moves by +0.18 eV from Γ to the zone's boundary.", "HSE06": 0.37, "screened hybrid": 0.4, "r²SCAN+rVV10": 0.19, "rev-vdW-DF2": 0.01}, {"member": "Si_Sn–v_Se", "note": "HSE06's gap is 1.52 eV. In rev-vdW-DF2 a carrier spreads over the cell, unlike in HSE06. At the charge +1, r²SCAN+rVV10 has another shape or spin than HSE06, and rev-vdW-DF2 starts from that.", "HSE06": 0.03, "screened hybrid": 0.04, "r²SCAN+rVV10": 0.05, "rev-vdW-DF2": -0.02}, {"member": "Zn_Sn–v_Se", "note": "HSE06's gap is 1.52 eV. At the charge +1, r²SCAN+rVV10 has another shape or spin than HSE06, and rev-vdW-DF2 starts from that. In HSE06 the charge +1 is never the lowest (negative U).", "HSE06": -0.58, "screened hybrid": -0.59, "r²SCAN+rVV10": -0.52, "rev-vdW-DF2": -0.39}, {"member": "Ga_Sn–v_Se", "note": "HSE06's gap is 1.52 eV. A carrier spreads over the cell, so this is a shallow, band-like level whose depth is mostly set by the cell's size, above all in the screened hybrid. In r²SCAN+rVV10 it moves by +0.18 eV from Γ to the zone's boundary.", "HSE06": 0.38, "screened hybrid": 0.41, "r²SCAN+rVV10": 0.2, "rev-vdW-DF2": 0.02}, {"member": "Ge_Sn–v_Se", "note": "HSE06's gap is 1.52 eV. In rev-vdW-DF2 a carrier spreads over the cell, unlike in HSE06.", "HSE06": 0.03, "screened hybrid": 0.05, "r²SCAN+rVV10": 0.02, "rev-vdW-DF2": -0.08}, {"member": "In_Sn–v_Se", "note": "HSE06's gap is 1.52 eV. A carrier spreads over the cell, so this is a shallow, band-like level whose depth is mostly set by the cell's size, above all in the screened hybrid. In r²SCAN+rVV10 it moves by +0.18 eV from Γ to the zone's boundary.", "HSE06": 0.41, "screened hybrid": 0.44, "r²SCAN+rVV10": 0.22, "rev-vdW-DF2": 0.04}, {"member": "Sb_Sn–v_Se", "note": "HSE06's gap is 1.52 eV. A carrier spreads over the cell, so this is a shallow, band-like level whose depth is mostly set by the cell's size, above all in the screened hybrid. In r²SCAN+rVV10 it moves by +0.18 eV from Γ to the zone's boundary.", "HSE06": 0.43, "screened hybrid": 0.46, "r²SCAN+rVV10": 0.24, "rev-vdW-DF2": 0.06}, {"member": "Bi_Sn–v_Se", "note": "HSE06's gap is 1.52 eV. A carrier spreads over the cell, so this is a shallow, band-like level whose depth is mostly set by the cell's size, above all in the screened hybrid. In r²SCAN+rVV10 it moves by +0.18 eV from Γ to the zone's boundary.", "HSE06": 0.43, "screened hybrid": 0.45, "r²SCAN+rVV10": 0.24, "rev-vdW-DF2": 0.06}], "agreement": {"margin": 0.1, "all methods": {"on_each_member's_sign": {"agree": 2, "disagree": 0, "too_close_to_tell": 7}, "on_each_pair's_order": {"agree": 17, "disagree": 0, "too_close_to_tell": 19}}, "screened hybrid against HSE06": {"on_each_member's_sign": {"agree": 7, "disagree": 0, "too_close_to_tell": 2}, "on_each_pair's_order": {"agree": 25, "disagree": 0, "too_close_to_tell": 11}, "mean_difference": 0.00444, "mean_absolute_difference_as_percent_of_the_mean_size": 10.3, "mean_absolute_difference_in_changes_between_members_as_percent_of_their_mean_size": 10.7}, "r²SCAN+rVV10 against HSE06": {"on_each_member's_sign": {"agree": 7, "disagree": 0, "too_close_to_tell": 2}, "on_each_pair's_order": {"agree": 25, "disagree": 0, "too_close_to_tell": 11}, "mean_difference": -0.108, "mean_absolute_difference_as_percent_of_the_mean_size": 38.7, "mean_absolute_difference_in_changes_between_members_as_percent_of_their_mean_size": 28.5}, "rev-vdW-DF2 against HSE06": {"on_each_member's_sign": {"agree": 2, "disagree": 0, "too_close_to_tell": 7}, "on_each_pair's_order": {"agree": 17, "disagree": 0, "too_close_to_tell": 19}, "mean_difference": -0.208, "mean_absolute_difference_as_percent_of_the_mean_size": 77.1, "mean_absolute_difference_in_changes_between_members_as_percent_of_their_mean_size": 56.1}}}, {"quantity": "the (0/-1) level, in eV above the middle of each method's own gap", "methods_and_checks": ["Plane-wave DFT, of single defects or pairs in free-standing monolayers, in cells of 72 to 252 sites at Γ, with no spin–orbit coupling. Each charge's lowest shape and spin was searched for, and charged cells are corrected to a lone defect. HSE06, r²SCAN+rVV10 and rev-vdW-DF2 are relaxed on their own lattices. The screened hybrid, whose exact exchange follows the sheet's screening, is a single point on HSE06's structure. X_Y is X on a site of Y, v a vacancy, ad an adatom and i an interstitial. The levels missed their lab check, by about 15% of the gap against 12 that were measured on substrates, and ordered those no better than chance. HSE06's type of doping was right in 24 of 26 cases. No formation energy was checked against a measurement."], "members": [{"member": "v_Sn–v_Se", "note": "HSE06's gap is 1.52 eV. At the charge -1 the carrier is lower when spread over the cell in HSE06 and r²SCAN+rVV10, where a higher state that holds it is counted. In HSE06 the charge -1 is never the lowest (negative U).", "HSE06": 1.2, "screened hybrid": 1.09, "r²SCAN+rVV10": 1.04, "rev-vdW-DF2": 1.1}, {"member": "Al_Sn–v_Se", "note": "HSE06's gap is 1.52 eV. A carrier spreads over the cell at one of the two charges, so this value depends on the cell's size. In r²SCAN+rVV10 it moves by -0.06 eV from Γ to the zone's boundary.", "HSE06": 0.82, "screened hybrid": 0.77, "r²SCAN+rVV10": 0.79}, {"member": "Si_Sn–v_Se", "note": "HSE06's gap is 1.52 eV.", "HSE06": 0.98, "screened hybrid": 0.97}, {"member": "Zn_Sn–v_Se", "note": "No such level was found in or near the gap."}, {"member": "Ga_Sn–v_Se", "note": "HSE06's gap is 1.52 eV. A carrier spreads over the cell at one of the two charges, so this value depends on the cell's size. In r²SCAN+rVV10 it moves by -0.08 eV from Γ to the zone's boundary.", "HSE06": 0.8, "screened hybrid": 0.75, "r²SCAN+rVV10": 0.79}, {"member": "Ge_Sn–v_Se", "note": "HSE06's gap is 1.52 eV. At the charge -1 the carrier is lower when spread over the cell in HSE06, where a higher state that holds it is counted.", "HSE06": 1.1, "screened hybrid": 1.09}, {"member": "In_Sn–v_Se", "note": "HSE06's gap is 1.52 eV. A carrier spreads over the cell at one of the two charges, so this value depends on the cell's size. In r²SCAN+rVV10 it moves by -0.10 eV from Γ to the zone's boundary.", "HSE06": 0.78, "screened hybrid": 0.73, "r²SCAN+rVV10": 0.78}, {"member": "Sb_Sn–v_Se", "note": "HSE06's gap is 1.52 eV. A carrier spreads over the cell at one of the two charges, so this value depends on the cell's size. In r²SCAN+rVV10 it moves by -0.09 eV from Γ to the zone's boundary.", "HSE06": 0.78, "screened hybrid": 0.74, "r²SCAN+rVV10": 0.78}, {"member": "Bi_Sn–v_Se", "note": "HSE06's gap is 1.52 eV. A carrier spreads over the cell at one of the two charges, so this value depends on the cell's size. In r²SCAN+rVV10 it moves by -0.07 eV from Γ to the zone's boundary.", "HSE06": 0.74, "screened hybrid": 0.7, "r²SCAN+rVV10": 0.75}], "agreement": {"margin": 0.1, "all methods": {"on_each_member's_sign": {"agree": 8, "disagree": 0}, "on_each_pair's_order": {"agree": 17, "disagree": 0, "too_close_to_tell": 11}}, "screened hybrid against HSE06": {"on_each_member's_sign": {"agree": 8, "disagree": 0}, "on_each_pair's_order": {"agree": 17, "disagree": 0, "too_close_to_tell": 11}, "mean_difference": -0.045, "mean_absolute_difference_as_percent_of_the_mean_size": 5.0, "mean_absolute_difference_in_changes_between_members_as_percent_of_their_mean_size": 17.3}, "r²SCAN+rVV10 against HSE06": {"on_each_member's_sign": {"agree": 6, "disagree": 0}, "on_each_pair's_order": {"agree": 5, "disagree": 0, "too_close_to_tell": 10}, "mean_difference": -0.0317, "mean_absolute_difference_as_percent_of_the_mean_size": 4.1, "mean_absolute_difference_in_changes_between_members_as_percent_of_their_mean_size": 38.9}}}]}